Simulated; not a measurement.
{"pair": "K–Te", "atomic_numbers": [19, 52], "series": ["Short-range repulsion between K and another atom", "Short-range repulsion between Te and another atom"], "about": "The energy of two neutral atoms as they're pushed together, over that of the separate atoms in the same method. It sets how an ion scatters and slows in plasma etching, sputtering and implantation. Each value is that of the lowest electronic state found with the nuclei at rest. A real collision can be too fast to stay in that state, and can eject electrons, and in a solid the neighbours change the last few eV.", "method": "All-electron calculations in PySCF, spin-unrestricted, with scalar relativity (spin-free X2C), Gaussian nuclei, density fitting and no spin–orbit coupling. The basis is Dyall's uncontracted all-electron triple-zeta one, to which we added even-tempered diffuse functions, and d and f functions in its gaps. It has no counterpoise correction. Of the functionals, r²SCAN is the main one, and only ωB97M-V has a term for dispersion.", "search": "At each distance r²SCAN searched the spins and the numbers of filled σ, π, δ and φ orbitals, in the like double-zeta basis, with real orbitals and the symmetry C2v. It moved one electron at a time, tried the neighbouring distances' configurations and orbitals, and tried opposite spins on the two atoms. The other methods ranked up to twelve of its configurations within 2 eV of its lowest, in that basis. Its own lowest few and each of theirs were then run in the triple-zeta basis, where each method gives its lowest. They all start from r²SCAN's orbitals, so they can miss a state that it puts higher or lacks, as where Hartree–Fock would part the two spins further, or slide into another of the same symmetry. No solution's stability was tested, so one may be a saddle point, and too high. For each free atom, up to eight within 2 eV were run in every method. A d-block atom was also run from every high-spin filling of its s and d orbitals, and of their hybrids. Under about 100 eV, Hartree–Fock then made a like search of its own for the pair, and gives the lower of its two results. MP2 and CCSD(T) weren't run on that search's states.", "correlated_methods": "CCSD(T) is unrestricted MP2 in the triple-zeta basis, plus the difference between CCSD(T) and MP2 in the double-zeta one, without its highest empty orbitals. For the pair it's the lowest over the configurations that are lowest in r²SCAN, ωB97M-V or MP2. A run with an amplitude over 0.6 has broken down, and isn't counted, for the pair or for an atom. CCSD(T) also needs the same Hartree–Fock determinant in both bases. So under 100 eV it isn't given where a jump in the difference between their MP2 correlation energies suggests otherwise, as at about 0.2% of points. MP2 and CCSD(T) correlate the outer 33 of the 71 electrons, and are given only at distances where a gap still lies between those and the rest. In MP2 tests of four heavy pairs that freeze shallow shells, that raised the repulsion by up to 4% at 20 to 110 eV, and by up to 16% at a few eV.", "formulas": "ZBL, Kr–C and Molière aren't calculations of this pair. They're the general screened Coulomb formulas that simulators of sputtering and implantation use, with the last two on Firsov's screening length, as in SDTrimSP's manual (Mutzke et al., report IPP 2019-02).", "numerical_checks": "A sample of 89 pairs was searched again, about twice as widely. Atoms with open d shells are the hardest to search, and there is one such atom in 39 of those pairs, and two in 14. Of the sample's 1845 distances, the second search was over 0.05 eV lower at 5 (at worst by 0.08 eV, for Mg–La at 2.2 Å, or 4% of its energy of 2.11 eV), and the first at 4 (at worst by 0.12 eV, for Br–Zr at 2 Å, or 7.1% of its energy of -1.67 eV). At 24 test geometries of 12 pairs, a much finer grid, exact integrals on the same density, and dropping fewer nearly dependent functions each moved r²SCAN's repulsion by at most 0.004 eV, and at most 0.7%.", "lab_check": "This sort of pair hasn't been checked against measurements, which we have only for pairs of noble gases. Pairs of noble gases missed our check against 26 curves of 14 pairs, which were fitted to the scattering of fast beams between 1954 and 1974, and mostly come from one review (Leonas, Sov. Phys. Usp. 15, 266 (1973)). At the middles of those curves, from 0.4 to 78 eV, r²SCAN's closest approach is off by a mean 5.4% (the mark was 5%, the signed mean is +3.7% and the worst 13%), CCSD(T)'s by 5.4% and the ZBL formula's by 9.7%. In its changes between pairs, of a mean 0.61 Å, r²SCAN is off by 21% (the mark was a third), with the right sign in 219 of the 222 over 0.1 Å.", "free_atoms_in_r²SCAN": {"K": {"spin": 1, "highest_filled_level_eV": -2.59}, "Te": {"spin": 2, "highest_filled_level_eV": -5.5}}, "energies_eV": [{"distance_Å": 0.25, "r²SCAN": 10199.3, "LDA": 10173.9, "PBE0": 10195.0, "ωB97M-V": 10201.0, "Hartree–Fock": 10217.4, "MP2": 10209.4, "CCSD(T)": 10210.5, "ZBL": 10221.6, "Kr–C": 9930.3, "Molière": 9964.7}, {"distance_Å": 0.3, "r²SCAN": 6715.2, "LDA": 6694.7, "PBE0": 6711.4, "ωB97M-V": 6716.3, "Hartree–Fock": 6729.6, "MP2": 6722.3, "CCSD(T)": 6723.5, "ZBL": 6619.0, "Kr–C": 6463.0, "Molière": 6724.6}, {"distance_Å": 0.35, "r²SCAN": 4530.8, "LDA": 4514.1, "PBE0": 4528.2, "ωB97M-V": 4532.1, "Hartree–Fock": 4543.2, "MP2": 4536.1, "CCSD(T)": 4537.3, "ZBL": 4474.4, "Kr–C": 4381.1, "Molière": 4748.5}, {"distance_Å": 0.4, "r²SCAN": 3185.5, "LDA": 3170.6, "PBE0": 3183.5, "ωB97M-V": 3186.9, "Hartree–Fock": 3197.8, "MP2": 3190.7, "CCSD(T)": 3191.8, "ZBL": 3128.1, "Kr–C": 3063.7, "Molière": 3461.5}, {"distance_Å": 0.45, "r²SCAN": 2319.1, "LDA": 2305.7, "PBE0": 2317.6, "ωB97M-V": 2320.6, "Hartree–Fock": 2332.0, "MP2": 2324.6, "CCSD(T)": 2325.6, "ZBL": 2246.7, "Kr–C": 2196.7, "Molière": 2581.7}, {"distance_Å": 0.5, "r²SCAN": 1741.0, "LDA": 1729.2, "PBE0": 1739.9, "ωB97M-V": 1742.7, "Hartree–Fock": 1753.7, "MP2": 1746.2, "CCSD(T)": 1747.5, "ZBL": 1649.7, "Kr–C": 1608.1, "Molière": 1958.4}, {"distance_Å": 0.6, "r²SCAN": 1017.1, "LDA": 1007.7, "PBE0": 1016.2, "ωB97M-V": 1018.5, "Hartree–Fock": 1027.3, "MP2": 1020.9, "CCSD(T)": 1021.8, "ZBL": 936.8, "Kr–C": 906.0, "Molière": 1167.7}, {"distance_Å": 0.7, "r²SCAN": 606.6, "LDA": 599.8, "PBE0": 606.1, "ωB97M-V": 608.0, "Hartree–Fock": 615.0, "MP2": 609.3, "CCSD(T)": 610.1, "ZBL": 560.6, "Kr–C": 537.7, "Molière": 719.4}, {"distance_Å": 0.8, "r²SCAN": 384.8, "LDA": 379.5, "PBE0": 384.4, "ωB97M-V": 385.9, "Hartree–Fock": 391.5, "MP2": 386.4, "CCSD(T)": 387.1, "ZBL": 348.7, "Kr–C": 331.8, "Molière": 453.2}, {"distance_Å": 0.9, "r²SCAN": 256.6, "LDA": 252.2, "PBE0": 256.3, "ωB97M-V": 257.4, "Hartree–Fock": 262.7, "MP2": 257.5, "CCSD(T)": 258.2, "ZBL": 223.5, "Kr–C": 210.9, "Molière": 290.2}, {"distance_Å": 1.0, "r²SCAN": 175.7, "LDA": 171.9, "PBE0": 175.5, "ωB97M-V": 176.5, "Hartree–Fock": 181.4, "MP2": 176.4, "CCSD(T)": 177.2, "ZBL": 146.8, "Kr–C": 137.0, "Molière": 188.2}, {"distance_Å": 1.1, "r²SCAN": 121.6, "LDA": 118.3, "PBE0": 121.5, "ωB97M-V": 122.4, "Hartree–Fock": 127.1, "MP2": 122.3, "CCSD(T)": 123.0, "ZBL": 98.52, "Kr–C": 90.54, "Molière": 123.3}, {"distance_Å": 1.2, "r²SCAN": 84.13, "LDA": 81.23, "PBE0": 84.02, "ωB97M-V": 84.78, "Hartree–Fock": 88.88, "MP2": 84.53, "CCSD(T)": 85.25, "ZBL": 67.35, "Kr–C": 60.63, "Molière": 81.45}, {"distance_Å": 1.3, "r²SCAN": 57.62, "LDA": 54.94, "PBE0": 57.47, "ωB97M-V": 58.09, "Hartree–Fock": 61.6, "MP2": 57.77, "CCSD(T)": 58.38, "ZBL": 46.82, "Kr–C": 41.02, "Molière": 54.18}, {"distance_Å": 1.4, "r²SCAN": 39.39, "LDA": 37.09, "PBE0": 39.3, "ωB97M-V": 39.8, "Hartree–Fock": 42.91, "MP2": 39.57, "CCSD(T)": 40.07, "ZBL": 33.05, "Kr–C": 27.98, "Molière": 36.26}, {"distance_Å": 1.5, "r²SCAN": 27.13, "LDA": 25.14, "PBE0": 27.08, "ωB97M-V": 27.49, "Hartree–Fock": 30.25, "MP2": 27.31, "CCSD(T)": 27.73, "ZBL": 23.66, "Kr–C": 19.21, "Molière": 24.39}, {"distance_Å": 1.6, "r²SCAN": 18.86, "LDA": 17.12, "PBE0": 18.83, "ωB97M-V": 19.18, "Hartree–Fock": 21.68, "MP2": 19.05, "CCSD(T)": 19.4, "ZBL": 17.17, "Kr–C": 13.27, "Molière": 16.48}, {"distance_Å": 1.8, "r²SCAN": 8.992, "LDA": 7.659, "PBE0": 9.022, "ωB97M-V": 9.257, "Hartree–Fock": 11.55, "MP2": 9.277, "CCSD(T)": 9.56, "ZBL": 9.35, "Kr–C": 6.411, "Molière": 7.607}, {"distance_Å": 2.0, "r²SCAN": 3.709, "LDA": 2.688, "PBE0": 3.755, "ωB97M-V": 3.87, "Hartree–Fock": 5.84, "MP2": 4.005, "CCSD(T)": 4.197, "ZBL": 5.297, "Kr–C": 3.14, "Molière": 3.556}, {"distance_Å": 2.2, "r²SCAN": 0.801, "LDA": 0.023, "PBE0": 0.861, "ωB97M-V": 0.886, "Hartree–Fock": 2.535, "MP2": 1.048, "CCSD(T)": 1.183, "ZBL": 3.097, "Kr–C": 1.555, "Molière": 1.679}, {"distance_Å": 2.4, "r²SCAN": -0.772, "LDA": -1.357, "PBE0": -0.694, "ωB97M-V": -0.73, "Hartree–Fock": 0.673, "MP2": -0.552, "CCSD(T)": -0.462, "ZBL": 1.856, "Kr–C": 0.777, "Molière": 0.799}, {"distance_Å": 2.6, "r²SCAN": -1.576, "LDA": -2.015, "PBE0": -1.481, "ωB97M-V": -1.553, "Hartree–Fock": -0.33, "MP2": -1.363, "CCSD(T)": -1.307, "ZBL": 1.134, "Kr–C": 0.391, "Molière": 0.383}], "closest_approach": {"about": "The turning point of a head-on collision with that energy in the centre-of-mass frame, by interpolating each method's energies.", "values": [{"energy_eV": 1, "distance_Å": {"r²SCAN": 2.181, "LDA": 2.111, "PBE0": 2.187, "ωB97M-V": 2.19, "Hartree–Fock": 2.356, "MP2": 2.205, "CCSD(T)": 2.217, "ZBL": 2.652, "Kr–C": 2.327, "Molière": 2.339}, "formulas'_errors_in_%_of_r²SCAN's_distance": {"ZBL": 21.6, "Kr–C": 6.7, "Molière": 7.2}, "of_the_methods_but_Hartree–Fock": {"spread_in_%_of_r²SCAN's_distance": 4.9, "against_ZBL": "all stop the atoms closer together"}}, {"energy_eV": 3, "distance_Å": {"r²SCAN": 2.039, "LDA": 1.983, "PBE0": 2.042, "ωB97M-V": 2.047, "Hartree–Fock": 2.164, "MP2": 2.056, "CCSD(T)": 2.066, "ZBL": 2.212, "Kr–C": 2.013, "Molière": 2.045}, "formulas'_errors_in_%_of_r²SCAN's_distance": {"ZBL": 8.5, "Kr–C": -1.3, "Molière": 0.3}, "of_the_methods_but_Hartree–Fock": {"spread_in_%_of_r²SCAN's_distance": 4.1, "against_ZBL": "all stop the atoms closer together"}}, {"energy_eV": 10, "distance_Å": {"r²SCAN": 1.773, "LDA": 1.737, "PBE0": 1.773, "ωB97M-V": 1.78, "Hartree–Fock": 1.844, "MP2": 1.78, "CCSD(T)": 1.788, "ZBL": 1.777, "Kr–C": 1.677, "Molière": 1.729}, "formulas'_errors_in_%_of_r²SCAN's_distance": {"ZBL": 0.3, "Kr–C": -5.4, "Molière": -2.5}, "of_the_methods_but_Hartree–Fock": {"spread_in_%_of_r²SCAN's_distance": 2.9, "against_ZBL": "they disagree on the sign"}}, {"energy_eV": 30, "distance_Å": {"r²SCAN": 1.473, "LDA": 1.454, "PBE0": 1.472, "ωB97M-V": 1.476, "Hartree–Fock": 1.502, "MP2": 1.474, "CCSD(T)": 1.478, "ZBL": 1.429, "Kr–C": 1.382, "Molière": 1.448}, "formulas'_errors_in_%_of_r²SCAN's_distance": {"ZBL": -3.0, "Kr–C": -6.2, "Molière": -1.7}, "of_the_methods_but_Hartree–Fock": {"spread_in_%_of_r²SCAN's_distance": 1.6, "against_ZBL": "all stop the atoms farther apart"}}, {"energy_eV": 100, "distance_Å": {"r²SCAN": 1.153, "LDA": 1.145, "PBE0": 1.153, "ωB97M-V": 1.155, "Hartree–Fock": 1.167, "MP2": 1.155, "CCSD(T)": 1.157, "ZBL": 1.096, "Kr–C": 1.076, "Molière": 1.15}, "formulas'_errors_in_%_of_r²SCAN's_distance": {"ZBL": -5.0, "Kr–C": -6.7, "Molière": -0.3}, "of_the_methods_but_Hartree–Fock": {"spread_in_%_of_r²SCAN's_distance": 1.0, "against_ZBL": "all stop the atoms farther apart"}}, {"energy_eV": 300, "distance_Å": {"r²SCAN": 0.86, "LDA": 0.856, "PBE0": 0.86, "ωB97M-V": 0.861, "Hartree–Fock": 0.866, "MP2": 0.861, "CCSD(T)": 0.862, "ZBL": 0.833, "Kr–C": 0.822, "Molière": 0.892}, "formulas'_errors_in_%_of_r²SCAN's_distance": {"ZBL": -3.2, "Kr–C": -4.5, "Molière": 3.7}, "of_the_methods_but_Hartree–Fock": {"spread_in_%_of_r²SCAN's_distance": 0.6, "against_ZBL": "all stop the atoms farther apart"}}, {"energy_eV": 1000, "distance_Å": {"r²SCAN": 0.603, "LDA": 0.601, "PBE0": 0.603, "ωB97M-V": 0.603, "Hartree–Fock": 0.605, "MP2": 0.604, "CCSD(T)": 0.604, "ZBL": 0.588, "Kr–C": 0.582, "Molière": 0.631}, "formulas'_errors_in_%_of_r²SCAN's_distance": {"ZBL": -2.5, "Kr–C": -3.5, "Molière": 4.7}, "of_the_methods_but_Hartree–Fock": {"spread_in_%_of_r²SCAN's_distance": 0.4, "against_ZBL": "all stop the atoms farther apart"}}, {"energy_eV": 3000, "distance_Å": {"r²SCAN": 0.4091, "LDA": 0.4083, "PBE0": 0.409, "ωB97M-V": 0.4091, "Hartree–Fock": 0.4097, "MP2": 0.4093, "CCSD(T)": 0.4094, "ZBL": 0.4061, "Kr–C": 0.4031, "Molière": 0.424}, "formulas'_errors_in_%_of_r²SCAN's_distance": {"ZBL": -0.7, "Kr–C": -1.5, "Molière": 3.6}, "of_the_methods_but_Hartree–Fock": {"spread_in_%_of_r²SCAN's_distance": 0.3, "against_ZBL": "all stop the atoms farther apart"}}]}, "momentum_transfer_cross_section": {"about": "The classical scattering integral of 1 − cos θ over the impact area, at that energy in the centre-of-mass frame, by our own quadrature. A calculated curve counts only where it's positive, so the pair's attraction is left out. The nuclear stopping is the energy that the moving atom loses to one at rest, integrated over the impact area, and so is that area times half its loss in a head-on collision. It's for the elements' mean masses, and leaves out electronic stopping.", "values": [{"energy_eV": 100, "area_Å²": {"r²SCAN": 4.91, "LDA": 4.83, "PBE0": 4.91, "ωB97M-V": 4.93, "Hartree–Fock": 5.04, "MP2": 4.92, "CCSD(T)": 4.94, "ZBL": 4.43, "Kr–C": 4.25, "Molière": 4.79}, "formulas'_errors_in_%_of_r²SCAN's_area": {"ZBL": -9.8, "Kr–C": -13.5, "Molière": -2.5}, "nuclear_stopping": {"K on Te": {"energy_in_the_laboratory_eV": 131, "eV_Å²": {"r²SCAN": 231.0, "ZBL": 208.0}}, "Te on K": {"energy_in_the_laboratory_eV": 426, "eV_Å²": {"r²SCAN": 752.0, "ZBL": 679.0}}}}, {"energy_eV": 300, "area_Å²": {"r²SCAN": 2.89, "LDA": 2.86, "PBE0": 2.89, "ωB97M-V": 2.89, "Hartree–Fock": 2.93, "MP2": 2.89, "CCSD(T)": 2.9, "ZBL": 2.63, "Kr–C": 2.56, "Molière": 2.99}, "formulas'_errors_in_%_of_r²SCAN's_area": {"ZBL": -8.8, "Kr–C": -11.3, "Molière": 3.5}, "nuclear_stopping": {"K on Te": {"energy_in_the_laboratory_eV": 392, "eV_Å²": {"r²SCAN": 406.0, "ZBL": 371.0}}, "Te on K": {"energy_in_the_laboratory_eV": 1279, "eV_Å²": {"r²SCAN": 1330.0, "ZBL": 1210.0}}}}, {"energy_eV": 1000, "area_Å²": {"r²SCAN": 1.44, "LDA": 1.43, "PBE0": 1.44, "ωB97M-V": 1.44, "Hartree–Fock": 1.45, "MP2": 1.44, "CCSD(T)": 1.45, "ZBL": 1.37, "Kr–C": 1.34, "Molière": 1.59}, "formulas'_errors_in_%_of_r²SCAN's_area": {"ZBL": -5.1, "Kr–C": -7.2, "Molière": 10.1}, "nuclear_stopping": {"K on Te": {"energy_in_the_laboratory_eV": 1306, "eV_Å²": {"r²SCAN": 676.0, "ZBL": 641.0}}, "Te on K": {"energy_in_the_laboratory_eV": 4264, "eV_Å²": {"r²SCAN": 2210.0, "ZBL": 2090.0}}}}, {"energy_eV": 3000, "area_Å²": {"r²SCAN": 0.706, "LDA": 0.703, "PBE0": 0.706, "ωB97M-V": 0.706, "Hartree–Fock": 0.709, "MP2": 0.707, "CCSD(T)": 0.708, "ZBL": 0.683, "Kr–C": 0.672, "Molière": 0.772}, "formulas'_errors_in_%_of_r²SCAN's_area": {"ZBL": -3.2, "Kr–C": -4.8, "Molière": 9.3}, "nuclear_stopping": {"K on Te": {"energy_in_the_laboratory_eV": 3919, "eV_Å²": {"r²SCAN": 994.0, "ZBL": 962.0}}, "Te on K": {"energy_in_the_laboratory_eV": 12791, "eV_Å²": {"r²SCAN": 3240.0, "ZBL": 3140.0}}}}]}, "electronic_states": {"about": "In r²SCAN. The screening is the energy as a share of the bare nuclei's repulsion. The spin is the excess of electrons with one spin over those with the other, or 2S. Where S² is well over S(S + 1), the determinant mixes several spin states, and its spin needn't be the true ground state's. Other methods' spins are given where their lowest configuration's differs. A dipole is positive if the second atom's end is. The next configuration's energy is over the lowest's, and is given only where one that was run lies within 1 eV. It has to differ in its numbers of σ, π, δ or φ electrons, or of doubly filled orbitals.", "values": [{"distance_Å": 0.25, "screening": 0.179, "electrons": "28 σ, 29 π, 12 δ, 2 φ", "spin": 1, "S²": 1.51, "highest_filled_level_eV": -2.62, "dipole_D": 1.5, "spin_in_other_methods": {"PBE0": 3, "ωB97M-V": 3, "Hartree–Fock": 3, "MP2": 3, "CCSD(T)": 3}, "starts_tried": 25}, {"distance_Å": 0.3, "screening": 0.142, "electrons": "29 σ, 30 π, 12 δ", "spin": 3, "S²": 3.75, "highest_filled_level_eV": -3.75, "dipole_D": 0.81, "next_configuration_eV": 0.58, "starts_tried": 20}, {"distance_Å": 0.35, "screening": 0.111, "electrons": "29 σ, 30 π, 12 δ", "spin": 3, "S²": 3.75, "highest_filled_level_eV": -3.79, "dipole_D": 1.81, "next_configuration_eV": 0.82, "starts_tried": 17}, {"distance_Å": 0.4, "screening": 0.0896, "electrons": "28 σ, 31 π, 12 δ", "spin": 1, "S²": 0.76, "highest_filled_level_eV": -3.17, "dipole_D": -3.7, "spin_in_other_methods": {"Hartree–Fock": 3, "MP2": 3}, "next_configuration_eV": 0.1, "starts_tried": 16}, {"distance_Å": 0.45, "screening": 0.0734, "electrons": "28 σ, 31 π, 12 δ", "spin": 1, "S²": 0.76, "highest_filled_level_eV": -3.14, "dipole_D": -4.01, "spin_in_other_methods": {"Hartree–Fock": 3}, "next_configuration_eV": 0.59, "starts_tried": 15}, {"distance_Å": 0.5, "screening": 0.0612, "electrons": "29 σ, 30 π, 12 δ", "spin": 3, "S²": 3.76, "highest_filled_level_eV": -3.31, "dipole_D": -4.69, "next_configuration_eV": 0.78, "starts_tried": 18}, {"distance_Å": 0.6, "screening": 0.0429, "electrons": "30 σ, 30 π, 11 δ", "spin": 3, "S²": 3.76, "highest_filled_level_eV": -3.71, "dipole_D": -2.75, "spin_in_other_methods": {"LDA": 1}, "next_configuration_eV": 0.38, "starts_tried": 22}, {"distance_Å": 0.7, "screening": 0.0298, "electrons": "30 σ, 30 π, 11 δ", "spin": 3, "S²": 3.76, "highest_filled_level_eV": -3.23, "dipole_D": -0.87, "starts_tried": 23}, {"distance_Å": 0.8, "screening": 0.0216, "electrons": "30 σ, 31 π, 10 δ", "spin": 3, "S²": 3.76, "highest_filled_level_eV": -3.51, "dipole_D": -1.69, "next_configuration_eV": 0.51, "starts_tried": 19}, {"distance_Å": 0.9, "screening": 0.0162, "electrons": "30 σ, 32 π, 9 δ", "spin": 1, "S²": 0.75, "highest_filled_level_eV": -4.53, "dipole_D": -3.52, "next_configuration_eV": 0.14, "starts_tried": 17}, {"distance_Å": 1.0, "screening": 0.0123, "electrons": "30 σ, 32 π, 9 δ", "spin": 1, "S²": 0.75, "highest_filled_level_eV": -3.93, "dipole_D": -4.06, "starts_tried": 15}, {"distance_Å": 1.1, "screening": 0.0094, "electrons": "30 σ, 32 π, 9 δ", "spin": 1, "S²": 0.75, "highest_filled_level_eV": -2.85, "dipole_D": -4.22, "starts_tried": 14}, {"distance_Å": 1.2, "screening": 0.0071, "electrons": "30 σ, 32 π, 9 δ", "spin": 1, "S²": 0.75, "highest_filled_level_eV": -2.08, "dipole_D": -4.05, "next_configuration_eV": 0.28, "starts_tried": 12}, {"distance_Å": 1.3, "screening": 0.00526, "electrons": "31 σ, 32 π, 8 δ", "spin": 1, "S²": 0.75, "highest_filled_level_eV": -3.0, "dipole_D": -1.23, "next_configuration_eV": 0.57, "starts_tried": 8}, {"distance_Å": 1.4, "screening": 0.00388, "electrons": "31 σ, 32 π, 8 δ", "spin": 1, "S²": 0.75, "highest_filled_level_eV": -2.99, "dipole_D": -1.39, "starts_tried": 8}, {"distance_Å": 1.5, "screening": 0.00286, "electrons": "31 σ, 32 π, 8 δ", "spin": 1, "S²": 0.75, "highest_filled_level_eV": -2.99, "dipole_D": -1.39, "starts_tried": 8}, {"distance_Å": 1.6, "screening": 0.00212, "electrons": "31 σ, 32 π, 8 δ", "spin": 1, "S²": 0.75, "highest_filled_level_eV": -3.02, "dipole_D": -1.6, "starts_tried": 8}, {"distance_Å": 1.8, "screening": 0.00114, "electrons": "31 σ, 32 π, 8 δ", "spin": 1, "S²": 0.75, "highest_filled_level_eV": -3.18, "dipole_D": -4.06, "starts_tried": 9}, {"distance_Å": 2.0, "screening": 0.000521, "electrons": "31 σ, 32 π, 8 δ", "spin": 1, "S²": 0.75, "highest_filled_level_eV": -3.78, "dipole_D": -6.2, "starts_tried": 7}, {"distance_Å": 2.2, "screening": 0.000124, "electrons": "31 σ, 32 π, 8 δ", "spin": 1, "S²": 0.76, "highest_filled_level_eV": -4.5, "dipole_D": -7.16, "starts_tried": 7}, {"distance_Å": 2.4, "screening": -0.00013, "electrons": "31 σ, 32 π, 8 δ", "spin": 1, "S²": 0.76, "highest_filled_level_eV": -4.28, "dipole_D": -7.9, "next_configuration_eV": 0.55, "starts_tried": 7}, {"distance_Å": 2.6, "screening": -0.000288, "electrons": "31 σ, 32 π, 8 δ", "spin": 1, "S²": 0.76, "highest_filled_level_eV": -4.09, "dipole_D": -8.69, "next_configuration_eV": 0.14, "starts_tried": 10}]}, "convergence_with_the_basis": [{"distance_Å": 0.4, "r²SCAN_eV": {"double_zeta": 3220.4, "triple_zeta": 3185.5, "quadruple_zeta": 3178.9}, "triple_over_quadruple_in_%": 0.2}, {"distance_Å": 0.9, "r²SCAN_eV": {"double_zeta": 262.3, "triple_zeta": 256.6, "quadruple_zeta": 256.0}, "triple_over_quadruple_in_%": 0.2}, {"distance_Å": 1.5, "r²SCAN_eV": {"double_zeta": 27.59, "triple_zeta": 27.13, "quadruple_zeta": 27.01}, "triple_over_quadruple_in_%": 0.5}, {"distance_Å": 2.0, "r²SCAN_eV": {"double_zeta": 3.792, "triple_zeta": 3.709, "quadruple_zeta": 3.674}, "triple_over_quadruple_in_%": 1.0}], "against_VASP": {"about": "How close VASP's PAW files can come. These are other runs than those above: r²SCAN without spin and with Fermi smearing of 0.3 eV, for the pair and its atoms, so that both codes treat spin and occupations alike. The values are free energies. VASP had its PBE-made files, a cubic box of 11 Å and the stated cutoff. Its error is against PySCF with all electrons, and includes those of its frozen cores, its overlapping spheres, its cutoff and its box, and that of PySCF's basis. The box's reached 3.5% in tests with Cs, at 3 eV. VASP's error is given as a percentage only where the all-electron repulsion is over 3 eV. A null is a run that didn't converge or finish, as VASP's may not where its spheres overlap far.", "values": [{"distance_Å": 0.9, "all_electrons_eV": 256.4, "VASP_eV": {"K_pv and Te at 400 eV": 48.21, "K_sv and Te at 400 eV": 121.1, "K_sv_GW and Te_sv_GW at 900 eV": 273.7}, "error_in_%": {"K_pv and Te at 400 eV": -81.2, "K_sv and Te at 400 eV": -52.8, "K_sv_GW and Te_sv_GW at 900 eV": 6.7}}, {"distance_Å": 1.0, "all_electrons_eV": 175.7, "VASP_eV": {"K_pv and Te at 400 eV": 31.7, "K_sv and Te at 400 eV": 87.83, "K_sv_GW and Te_sv_GW at 900 eV": 181.8}, "error_in_%": {"K_pv and Te at 400 eV": -82.0, "K_sv and Te at 400 eV": -50.0, "K_sv_GW and Te_sv_GW at 900 eV": 3.5}}, {"distance_Å": 1.1, "all_electrons_eV": 121.7, "VASP_eV": {"K_pv and Te at 400 eV": 23.63, "K_sv and Te at 400 eV": 67.58, "K_sv_GW and Te_sv_GW at 900 eV": 122.2}, "error_in_%": {"K_pv and Te at 400 eV": -80.6, "K_sv and Te at 400 eV": -44.4, "K_sv_GW and Te_sv_GW at 900 eV": 0.4}}, {"distance_Å": 1.2, "all_electrons_eV": 83.93, "VASP_eV": {"K_pv and Te at 400 eV": 20.1, "K_sv and Te at 400 eV": 54.32, "K_sv_GW and Te_sv_GW at 900 eV": 82.39}, "error_in_%": {"K_pv and Te at 400 eV": -76.0, "K_sv and Te at 400 eV": -35.3, "K_sv_GW and Te_sv_GW at 900 eV": -1.8}}, {"distance_Å": 1.3, "all_electrons_eV": 57.52, "VASP_eV": {"K_pv and Te at 400 eV": 18.49, "K_sv and Te at 400 eV": 43.65, "K_sv_GW and Te_sv_GW at 900 eV": 56.11}, "error_in_%": {"K_pv and Te at 400 eV": -67.8, "K_sv and Te at 400 eV": -24.1, "K_sv_GW and Te_sv_GW at 900 eV": -2.5}}, {"distance_Å": 1.4, "all_electrons_eV": 39.38, "VASP_eV": {"K_pv and Te at 400 eV": 17.27, "K_sv and Te at 400 eV": 33.84, "K_sv_GW and Te_sv_GW at 900 eV": 38.64}, "error_in_%": {"K_pv and Te at 400 eV": -56.1, "K_sv and Te at 400 eV": -14.1, "K_sv_GW and Te_sv_GW at 900 eV": -1.9}}, {"distance_Å": 1.5, "all_electrons_eV": 27.13, "VASP_eV": {"K_pv and Te at 400 eV": 15.73, "K_sv and Te at 400 eV": 25.3, "K_sv_GW and Te_sv_GW at 900 eV": 26.8}, "error_in_%": {"K_pv and Te at 400 eV": -42.0, "K_sv and Te at 400 eV": -6.8, "K_sv_GW and Te_sv_GW at 900 eV": -1.2}}, {"distance_Å": 1.6, "all_electrons_eV": 18.84, "VASP_eV": {"K_pv and Te at 400 eV": 13.72, "K_sv and Te at 400 eV": 18.47, "K_sv_GW and Te_sv_GW at 900 eV": 18.68}, "error_in_%": {"K_pv and Te at 400 eV": -27.2, "K_sv and Te at 400 eV": -2.0, "K_sv_GW and Te_sv_GW at 900 eV": -0.8}}, {"distance_Å": 1.8, "all_electrons_eV": 9.012, "VASP_eV": {"K_pv and Te at 400 eV": 8.654, "K_sv and Te at 400 eV": 9.221, "K_sv_GW and Te_sv_GW at 900 eV": 8.976}, "error_in_%": {"K_pv and Te at 400 eV": -4.0, "K_sv and Te at 400 eV": 2.3, "K_sv_GW and Te_sv_GW at 900 eV": -0.4}}, {"distance_Å": 2.0, "all_electrons_eV": 3.793, "VASP_eV": {"K_pv and Te at 400 eV": 4.188, "K_sv and Te at 400 eV": 3.938, "K_sv_GW and Te_sv_GW at 900 eV": 3.802}, "error_in_%": {"K_pv and Te at 400 eV": 10.4, "K_sv and Te at 400 eV": 3.8, "K_sv_GW and Te_sv_GW at 900 eV": 0.3}}, {"distance_Å": 2.2, "all_electrons_eV": 0.897, "VASP_eV": {"K_pv and Te at 400 eV": 1.229, "K_sv and Te at 400 eV": 0.991, "K_sv_GW and Te_sv_GW at 900 eV": 0.925}}]}, "run_times": ["a free atom's levels in PySCF, in r²SCAN and then Hartree–Fock, to choose its frozen core, 2 runs (1 atoms): 3 to 5 s each on 16 vCPUs (AMD EPYC).", "all-electron runs of a free atom in PySCF: a search of its configurations in r²SCAN, and then LDA, PBE0, ωB97M-V, Hartree–Fock, MP2 and CCSD(T), 2 runs (1 atoms): 12 to 182 s each on 16 vCPUs (AMD EPYC).", "all-electron runs of the pair at each distance in PySCF: a search of its configurations in r²SCAN, and then LDA, PBE0, ωB97M-V, Hartree–Fock, MP2 and CCSD(T) (2 atoms): 3,045 s on 32 vCPUs (AMD EPYC).", "a search of the pair's configurations, in all-electron Hartree–Fock in PySCF (2 atoms): 811 s on 16 vCPUs (Intel Xeon).", "all-electron r²SCAN single points without spin in PySCF, of the pair and its atoms (2 atoms): 80 s on 16 vCPUs (AMD EPYC)."]}